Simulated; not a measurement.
{"formula": "BaLaIn", "space_group": "P4/nmm", "property": "plasma frequency and Fermi velocity", "method": {"name": "r²SCAN", "program": "The DFT code and BoltzTraP2 26.3.1", "known_error": "In our tests on 28 metals, its plasma frequencies missed the measured ones by 13% in the median and were mostly too high, most of all in the magnets Fe and FeSn, at 1.7 and 2.6 times the measured."}, "notes": ["BoltzTraP2 interpolated the bands from 1479 irreducible k-points. The sums over the Fermi surface are at 300 K, without spin–orbit coupling. The plasma frequency is Drude's, unscreened. All electrons are taken to have one mean free path λ, which isn't calculated. Correlations that make electrons heavier are left out.", "These are the figures of the magnetic order that is given, and can change much with that order.", "The remaining notes are on the crystal's structure and ground state.", "r²SCAN can give a metal moments that are too large, or that the real one lacks, and can choose the wrong order."], "values": {"plasma_frequency_eV": 2.78, "rms_fermi_velocity_1e5_m_per_s": 3.87, "resistivity_times_mean_free_path_1e-16_ohm_m2": 26.5, "lowest_plasma_frequency_eV": 0.67, "highest_plasma_frequency_eV": 3.38, "resistivity_times_mean_free_path_along_best_axis_1e-16_ohm_m2": 18.1, "resistivity_times_mean_free_path_along_worst_axis_1e-16_ohm_m2": 352}, "structure": {"origin_choice": 2, "cell": {"a": 4.216, "c": 13.836}, "sites": [["Ba", "2c", 0.25, 0.25, 0.143], ["La", "2c", 0.25, 0.25, 0.4161], ["In", "2c", 0.25, 0.25, 0.697]], "relaxed_in": "r²SCAN", "starting_structure": "a calculated one from the Alexandria database"}, "ground_state": {"method": "r²SCAN", "program": "dft", "energy_above_hull_meV_per_atom": 39, "magnetic_order": "antiferromagnetic"}, "notes_on_the_results": {"notes": ["The plasma frequency is 3.38 eV in the ab plane and 0.67 along c, with a root mean square of 2.78. On their own k-mesh, these sums have 0.81 states per eV and atom at the Fermi level.", "The resistivity times λ is 18.1 × 10⁻¹⁶ Ω m² in the ab plane and 352 along c, with a harmonic mean of 26.5.", "The remaining notes are on the crystal's structure and ground state.", "The crystal's relaxation began in space group Pmmn with 6 atoms in the primitive cell, and ended within 0.03 Å of the higher symmetry of space group P4/nmm.", "Another structure of this formula, one from Alexandria in space group P4/nmm too but with its atoms arranged differently, lies 18 meV per atom below the crystal."]}, "run_times": {"this_property": ["r²SCAN single point with band energies, 10 runs (12 atoms, 192 k-points, spin-polarised): from 65 s (bands at 612 k-points) to 3.0 min (bands at 320 k-points) on 16 vCPUs, summing to 16 min.", "BoltzTraP2, band interpolation and Boltzmann transport, 5 runs (12 atoms, 24 bands): from 3 s (49 irreducible k-points) to 20 s (1,479 irreducible k-points) on 4 vCPUs (AMD EPYC), summing to 39 s.", "Together these used 4.3 vCPU-hours."]}}